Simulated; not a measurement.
{"formula": "Sr3Pt4As4", "space_group": "Pmmm", "property": "relaxed structure and formation energy", "method": {"name": "r²SCAN", "program": "our DFT code", "known_error": "On compounds other than oxides and halides in our tests, it missed measured formation enthalpies by 0.06 eV per atom and volumes by 1.6% on average. Its competing phases and elements may have used any of our builds. Put on one zero, their energies agreed within 0.13 meV per atom in nine of ten, but about one magnetic run in fifty ended in another state."}, "notes": ["A learned potential took the relaxation's first steps, and DFT finished it. No distortion of lower symmetry was looked for, except any that an order of spins or orbitals brings, so the crystal may be unstable against one.", "The values with spin–orbit coupling rest on a further run, with no atom moved. All the others leave it out. In our tests on six compounds, our DFT code and VASP differed by 0.01 eV per atom on average in the coupling's effect on the formation energy.", "The hull is built from a list of measured and predicted phases of these elements, in the same method. Most of those were relaxed by a learned potential and then loosely by DFT, which in a few left the potential's cell as it was.", "In our tests the cohesive energies of 22 transition metals missed by 0.4 eV per atom on average, and a compound carries its elements' errors in proportion.", "The states at the Fermi level are averaged over about 0.1 eV.", "A label such as Sr1 counts that element's sites, in the structure's order.", "The formation energy is relative to fcc Sr (ferromagnetic in r²SCAN, unlike the real metal; the moments lower that metal by about 8 meV per Sr atom), fcc Pt and black As (not its usual form).", "Our list of phases has no other structure of this formula, so none was compared."], "structure": {"cell": {"a": 4.333, "b": 4.338, "c": 12.642}, "sites": [["Sr", "1a", 0, 0, 0], ["Sr", "2r", 0, 0.5, 0.3003], ["Pt", "1c", 0, 0, 0.5], ["Pt", "1h", 0.5, 0.5, 0.5], ["Pt", "2s", 0.5, 0, 0.1905], ["As", "2s", 0.5, 0, 0.3844], ["As", "2t", 0.5, 0.5, 0.1031]], "relaxed_in": "r²SCAN", "before_relaxation": {"source": "a calculated one from the Open Quantum Materials Database", "space_group": "Pmmm", "cell": {"a": 4.323, "b": 4.366, "c": 12.738}, "sites": [["Sr", "1a", 0, 0, 0], ["Sr", "2r", 0, 0.5, 0.2996], ["Pt", "1c", 0, 0, 0.5], ["Pt", "1h", 0.5, 0.5, 0.5], ["Pt", "2s", 0.5, 0, 0.19], ["As", "2s", 0.5, 0, 0.3838], ["As", "2t", 0.5, 0.5, 0.1024]]}}, "values": {"formation_energy_eV_per_atom": -1.013, "energy_above_hull_meV_per_atom": 40, "cohesive_energy_eV_per_atom": 4.61, "band_gap_eV": 0.0, "states_at_fermi_level_per_eV_per_atom": 0.41, "unenhanced_sommerfeld_coefficient_mJ_per_K2_per_mol_of_atoms": 0.98, "density_g_per_cm3": 9.38, "volume_Å3_per_atom": 21.6, "magnetic_order": "none", "formation_energy_with_spin_orbit_eV_per_atom": -0.987, "band_gap_with_spin_orbit_eV": 0.0, "states_at_fermi_level_with_spin_orbit_per_eV_per_atom": 0.4, "dimensions_of_bonding": 3, "is_polar": false, "nearest_neighbours_Å": {"Pt–As": 2.43, "Sr–Pt": 3.24, "Sr–As": 3.25}, "neighbours": {"Sr1": "4 Pt at 3.24 Å and 8 As at 3.33 Å", "Sr2": "6 As (4 at 3.25 and 2 at 3.30 Å) and 8 Pt (4 at 3.33 and 4 at 3.37 Å) [SrAs₆ trigonal prism]", "Pt1 and Pt2": "4 As at 2.61 to 2.62 Å, 4 Pt at 3.07 Å and 4 Sr at 3.33 Å", "Pt3": "3 As (2 at 2.43 and 1 at 2.45 Å) and 2 Sr at 3.24 Å [PtAs₃ trigonal plane]", "As1": "5 Pt (1 at 2.45, 2 at 2.61 and 2 at 2.62 Å) and 4 Sr at 3.25 Å", "As2": "2 Pt at 2.43 Å, 1 As at 2.61 Å and 6 Sr (2 at 3.30 and 4 at 3.33 Å)"}, "lowest_mixture_of_other_formulas": [{"formula": "SrPtAs", "space_group": "I4_1md", "share_of_atoms": 0.727, "formation_energy_eV_per_atom": -1.164, "structure_is_from": "Alexandria"}, {"formula": "SrPt4As6", "space_group": "C2/c", "share_of_atoms": 0.212, "formation_energy_eV_per_atom": -0.769, "structure_is_from": "the Materials Project"}, {"formula": "Sr2Pt8As", "space_group": "Amm2", "share_of_atoms": 0.061, "formation_energy_eV_per_atom": -0.712, "structure_is_by_analogy": true}], "energy_above_that_mixture_meV_per_atom": 40}, "notes_on_the_results": {"notes": ["Through its 8 As, Sr1 shares faces with 4 Sr, edges with 8 Sr and 4 Pt, and corners with 8 Sr and 8 Pt. Through its 6 As, Sr2 shares faces with 2 Sr, edges with 4 Sr and 8 Pt, and corners with 8 Sr (Sr–As–Sr 136 to 142°) and 8 Pt. Through their 4 As, Pt1 and Pt2 each share edges with 4 Sr and 6 Pt, and corners with 8 Sr and 4 Pt (Pt–As–Pt 124°). Through its 3 As, Pt3 shares edges with 6 Sr, and corners with 4 Sr and 6 Pt (Pt–As–Pt 124 to 126°).", "The relaxed crystal is itself among the listed phases, one from OQMD.", "No lower state came from starting with parallel or opposed spins."]}, "run_times": {"relaxation_and_ground_state": ["The learned potential PET-MAD, first guess at the structure, which DFT may not use (11 atoms): 10 s on 4 vCPUs (AMD EPYC).", "Our DFT code, r²SCAN single point, 7 runs (11 atoms): from 12 s (128 k-points, light settings) to 29 s (378 k-points) on 4 vCPUs (AMD EPYC), summing to 2.7 min.", "Our DFT code, r²SCAN single point, 4 runs (22 atoms, 64 k-points, spin-polarised, light settings): 21 to 28 s each on 16 vCPUs (AMD EPYC), summing to 93 s.", "Our DFT code, r²SCAN relaxation (11 atoms, 144 k-points, 5 steps): 12 s on 16 vCPUs (AMD EPYC).", "Our DFT code, r²SCAN single point with band energies (11 atoms, 196 k-points, bands at 186 k-points): 15 s on 16 vCPUs (AMD EPYC).", "Our DFT code, r²SCAN single point with density of states (11 atoms, 96 k-points, 768-point k-mesh for the density of states): 12 s on 16 vCPUs (AMD EPYC).", "Our DFT code, r²SCAN+SOC single point with density of states (11 atoms, 96 k-points, 768-point k-mesh for the density of states): 51 s on 16 vCPUs (AMD EPYC).", "Together these used 60 vCPU-minutes."]}}